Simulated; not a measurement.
{"formula": "K2Mg3AcF12", "space_group": "R-3m", "property": "relaxed structure and formation energy", "method": {"name": "r²SCAN", "program": "dft", "known_error": "On oxides and halides in our tests, it missed measured formation enthalpies by 0.07 eV per atom and volumes by 1% on average."}, "notes": ["A learned potential took the relaxation's first steps, and DFT finished it. No distortion of lower symmetry was looked for, except any that an order of spins or orbitals brings, so the crystal may be unstable against one.", "The values with spin–orbit coupling rest on a further run, with no atom moved and the spins started along c. All the others leave it out.", "The hull is built from a list of measured and predicted phases of these elements, in the same method. Most of those were relaxed by a learned potential and then loosely by DFT, which in a few left the potential's cell as it was.", "The states at the Fermi level are averaged over about 0.1 eV.", "A label such as F1 counts that element's sites, in the structure's order.", "The formation energy is relative to bcc K, hcp Mg, fcc Ac and F₂ molecules.", "Our list of phases has no other structure of this formula, so none was compared.", "Actinium has no stable isotope, so this crystal is radioactive.", "r²SCAN can give a metal moments that are too large, or that the real one lacks, and can choose the wrong order."], "caution": "Some of these results are doubtful; see the notes after them.", "structure": {"cell": {"a": 7.389, "c": 16.455}, "sites": [["K", "6c", 0, 0, 0.3952], ["Mg", "9d", 0.5, 0, 0.5], ["Ac", "3a", 0, 0, 0], ["F", "18h", 0.124, 0.876, 0.139], ["F", "18h", 0.1434, 0.8566, 0.7141]], "relaxed_in": "r²SCAN", "before_relaxation": {"source": "a calculated one from the Alexandria database", "space_group": "R-3m", "cell": {"a": 7.525, "c": 16.691}, "sites": [["K", "6c", 0, 0, 0.3921], ["Mg", "9d", 0.5, 0, 0.5], ["Ac", "3a", 0, 0, 0], ["F", "18h", 0.1234, 0.8766, 0.1405], ["F", "18h", 0.1466, 0.8534, 0.7138]]}}, "values": {"formation_energy_eV_per_atom": -3.547, "energy_above_hull_meV_per_atom": 100, "cohesive_energy_eV_per_atom": 4.71, "band_gap_eV": 0.0, "states_at_fermi_level_per_eV_per_atom": 0.6, "unenhanced_sommerfeld_coefficient_mJ_per_K2_per_mol_of_atoms": 1.41, "density_g_per_cm3": 3.88, "volume_Å3_per_atom": 14.41, "magnetic_order": "ferromagnetic", "kind_of_order_is_decided_in_this_method": false, "net_moment_μB_per_formula_unit": 1.0, "formation_energy_with_spin_orbit_eV_per_atom": -3.545, "band_gap_with_spin_orbit_eV": 0.0, "states_at_fermi_level_with_spin_orbit_per_eV_per_atom": 0.63, "dimensions_of_bonding": 3, "is_polar": false, "nearest_neighbours_Å": {"Mg–F": 1.97, "Ac–F": 2.55, "K–F": 2.57}, "neighbours": {"K": "9 F (3 at 2.57, 3 at 2.96 and 3 at 3.45 Å) and 1 K at 3.45 Å [6 more F at 3.71 Å]", "Mg": "6 F (4 at 1.97 and 2 at 1.98 Å) [MgF₆ octahedron, angles 83 to 97°]", "Ac": "12 F (6 at 2.55 and 6 at 2.78 Å) [distorted AcF₁₂ icosahedron]", "F1": "2 Mg at 1.97 Å (139° apart), 1 Ac at 2.78 Å and 2 K at 2.96 and 3.45 Å", "F2": "1 Mg at 1.98 Å, 1 Ac at 2.55 Å and 1 K at 2.57 Å"}, "shortest_distances_of_other_pairs_Å": {"Mg–Ac": 3.47, "Mg–Mg": 3.69}, "lowest_mixture_of_other_formulas": [{"formula": "KMgF3", "space_group": "Pm-3m", "share_of_atoms": 0.556, "formation_energy_eV_per_atom": -3.577, "structure_is_from": "the Materials Project"}, {"formula": "AcF3", "space_group": "P6_3cm", "share_of_atoms": 0.222, "formation_energy_eV_per_atom": -4.577, "structure_is_by_analogy": true}, {"formula": "MgF2", "space_group": "P4_2/mnm", "share_of_atoms": 0.167, "formation_energy_eV_per_atom": -3.835, "structure_is_from": "the Materials Project"}, {"formula": "F2", "space_group": "C2/c", "share_of_atoms": 0.056, "formation_energy_eV_per_atom": -0.048, "structure_is_from": "the Materials Project"}], "energy_above_that_mixture_meV_per_atom": 100}, "notes_on_the_results": {"notes": ["Through its 6 F, Mg shares faces with 2 Ac, and corners with 4 Mg (Mg–F–Mg 139°). Through its 12 F, Ac shares faces with 6 Mg. That count leaves out K.", "The magnetic order is undecided, since a rougher run with opposed spins, which are slight within the atomic spheres, ended near or below parallel spins and wasn't followed up.", "Any gap is under 0.05 eV. Its Fermi level lies about 0.1 eV below a gap of about 7.7 eV, with 1 hole between them for every 18 atoms. The crystal's carriers and moments are those of holes in its anions' p bands. A functional without exact exchange spreads such holes too far, and so can a hybrid on the same symmetric structure. A real crystal would probably trap them, on single anions or in bonds between two, and not be a magnetic metal."]}, "run_times": {"relaxation_and_ground_state": ["The learned potential PET-MAD, first guess at the structure, which DFT may not use (18 atoms): 13 s on 4 vCPUs (Intel Xeon).", "r²SCAN single point, 6 runs (18 atoms): from 13 s (50 k-points, spin-polarised) to 2.7 min (5×5×5 k-mesh, spin-polarised, light settings) on 4 vCPUs, summing to 5.4 min.", "r²SCAN single point, 12 runs: from 16 s (18 atoms, 7×7×7 k-mesh) to 4.3 min (18 atoms, 7×7×7 k-mesh, spin-polarised) on 16 vCPUs (Intel Xeon), summing to 14 min.", "r²SCAN relaxation, 3 runs (18 atoms): from 79 s (175 k-points, 8 steps) to 9.2 min (7×7×7 k-mesh, spin-polarised, 6 steps) on 16 vCPUs (Intel Xeon), summing to 13 min.", "r²SCAN single point with band energies, 2 runs (18 atoms, 7×7×7 k-mesh, spin-polarised): 56 s (bands at 3 k-points) and 99 s (bands at 113 k-points) on 16 vCPUs (Intel Xeon).", "r²SCAN single point with density of states (18 atoms, 80 k-points, 640-point k-mesh for the density of states, spin-polarised): 36 s on 16 vCPUs (Intel Xeon).", "r²SCAN+SOC single point with density of states (18 atoms, 80 k-points, 640-point k-mesh for the density of states): 5.5 min on 16 vCPUs (Intel Xeon).", "Together these used 10 vCPU-hours."]}}